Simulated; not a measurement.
{"formula": "TlH2Cl3", "space_group": "C2/c", "property": "effective masses", "method": {"name": "r²SCAN without spin–orbit coupling or phonons, as the bare bands' conductivity masses, averaged over each edge's carriers at 300 K", "program": "The DFT code and BoltzTraP2 26.3.1", "known_error": "Without spin–orbit coupling, masses in compounds of Tl, Pb, Bi, Po or At can be far off, and in our tests on two lead chalcogenides were about four times the measured ones or more."}, "notes": ["A carrier's mass is the harmonic mean over directions.", "The distance to the next band is the least at one k-point, among the states within 0.1 eV of the edge.", "Spin–orbit coupling on its heavy atoms can change the masses markedly.", "Coordinates of k are in the reciprocal axes of the conventional cell.", "The remaining notes are on the crystal's structure and ground state.", "Without spin–orbit coupling, the gap in r²SCAN of a halide of Tl or Pb is typically about 10% too narrow.", "With spin–orbit coupling a gap in r²SCAN is usually too narrow, so it needn't be nearer the real one than the gap without."], "caution": "The crystal's structure or ground state is in some doubt; see the notes after the results.", "structure": {"cell": {"a": 11.044, "b": 7.788, "c": 6.975, "beta": 113.88}, "sites": [["Tl", "4e", 0, 0.2225, 0.25], ["H", "8f", 0.1264, 0.3321, 0.733], ["Cl", "4e", 0, 0.8263, 0.25], ["Cl", "8f", 0.2021, 0.5542, 0.183]], "relaxed_in": "r²SCAN", "starting_structure": "a calculated one from the Alexandria database"}, "values": {"electron_mass_mₑ": 0.8, "electron_masses_by_direction_mₑ": {"at 6° from c": 0.46, "along b": 1.1, "at 6° from the normal to the bc plane": 1.4}, "electron_density_of_states_mass_mₑ": 1.4, "effective_density_of_conduction_states_at_300_K_per_cm3": 4.3e+19, "conduction_bottom_at": "zone-boundary point k = (0.5, 0.5, −0.5)", "distance_to_the_next_conduction_band_eV": 0.26, "hole_mass_mₑ": 1.3, "hole_masses_by_direction_mₑ": {"at 7° from [10−1]": 0.81, "along b": 1.6, "at 20° from [101]": 2.0}, "hole_density_of_states_mass_mₑ": 2.0, "effective_density_of_valence_states_at_300_K_per_cm3": 7.1e+19, "valence_top_at": "near k = (0.96, 0, −0.51)", "distance_to_the_next_valence_band_eV": 0.0}, "ground_state": {"method": "r²SCAN", "program": "dft", "energy_above_hull_meV_per_atom": 5, "magnetic_order": "none"}, "notes_on_the_results": {"notes": ["The remaining notes are on the crystal's structure and ground state.", "The crystal's relaxation moved far from the starting structure."]}, "run_times": {"this_property": ["r²SCAN single point with band energies, 3 runs (12 atoms, 36 k-points): from 4 s (bands at 1 k-point) to 9 s (bands at 55 k-points) on 4 vCPUs (AMD EPYC), summing to 18 s.", "r²SCAN single point with band energies, 4 runs (12 atoms, 36 k-points): from 6 s (bands at 260 k-points) to 9 s (bands at 295 k-points) on 16 vCPUs (AMD EPYC), summing to 28 s.", "BoltzTraP2, band interpolation and Boltzmann transport (12 atoms, 5 bands, 584 irreducible k-points): 24 s on 4 vCPUs (AMD EPYC).", "Together these used 10 vCPU-minutes."]}}